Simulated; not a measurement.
{"formula": "Gd2O2Te", "space_group": "I4/mmm", "property": "refractive index and optical absorption", "method": {"name": "r²SCAN by independent particles, moved to HSE06's gap, without excitons, local fields, phonons or spin–orbit coupling", "program": "dft", "known_error": "We have no test on magnets, and in our tests on 54 other crystals with direct gaps over 1.2 eV, it missed the refractive index measured below the gap by 3% on average."}, "notes": ["In a magnet one shift for all transitions is crude, and those within an ion's own shell, which colour many such crystals, are missing. If p, d or f levels of Te form a band edge, spin–orbit coupling mixes them, which can brighten a weak or forbidden transition, though not one that parity forbids, and can shrink the spread between polarisations. r²SCAN misplaces the f levels of Gd, so the transitions from or to them are unreliable.", "The onsets share the error of HSE06's gap. In our tests on 150 semiconductors to which it gave 1 to 4 eV, HSE06 missed the measured gap by 0.3 eV on average, and was up to about 1 eV too narrow in ionic ones.", "The remaining notes are on the crystal's structure and ground state.", "The gap in r²SCAN is typically 20 to 30% too narrow, by our tests.", "r²SCAN can choose the wrong magnetic order, or give one to a crystal that really has none."], "caution": "The crystal's structure or ground state is in some doubt; see the notes after the results.", "structure": {"cell": {"a": 3.963, "c": 12.617}, "sites": [["Gd", "4e", 0, 0, 0.3388], ["O", "4d", 0, 0.5, 0.25], ["Te", "2a", 0, 0, 0]], "relaxed_in": "r²SCAN", "starting_structure": "a measured one from the Crystallography Open Database"}, "values": {"refractive_index_at_long_wavelengths": 2.56, "electronic_permittivity": 6.54, "refractive_index_at_589_nm": 2.77, "refractive_index_at_589_nm_by_polarisation": {"across c": 2.88, "along c": 2.54}, "birefringence_at_long_wavelengths": 0.219, "birefringence_at_589_nm": 0.333, "abbe_number": null, "onset_of_direct_absorption_at_1_per_μm_eV": 2.75, "onset_above_band_gap_eV": 0.75, "onset_of_direct_absorption_at_10_per_μm_eV": 2.85, "direct_absorption_at_589_nm_per_μm": 0, "efficiency_of_an_ideal_solar_cell_0.5_μm_thick_by_direct_absorption_percent": 5.7}, "ground_state": {"method": "r²SCAN", "program": "dft", "energy_above_hull_meV_per_atom": 0, "magnetic_order": "antiferromagnetic"}, "notes_on_the_results": {"notes": ["Every transition is moved up by 0.28 eV, which makes the least direct gap 2.33 eV, as in HSE06. The band gap in HSE06 is 2.00 eV, and without phonons nothing is absorbed between the two.", "The transition across r²SCAN's least direct gap is forbidden or nearly so: its Kane energy 2|p|²/m is under 0.01 eV. The first transition at that point whose mean Kane energy is 1 eV or more lies 0.47 eV higher.", "Direct absorption that is under 1 per μm, but can still matter in a thick piece, begins at the least direct gap of 2.33 eV.", "Some polarisation reaches 1 per μm at 2.73 eV, and at 2.93 eV all of them do, a spread of 0.19 eV. By axis, it is first reached at 2.74 eV across c and 2.93 eV along c.", "Up to 9 eV, the mean ε₂, smoothed, has peaks of 3.5 at 3.1 eV and 9.6 at 6.4 eV.", "The mean index rises by 0.2497 from 656 to 486 nm, for an Abbe number of 7.1, which doesn't count, since the crystal absorbs at or near those wavelengths.", "Sunlight (AM1.5G) offers 14.5 mA/cm² above the band gap of 2.00 eV, of which a film 500 nm thick on a mirror, with no reflection at its front, absorbs 3.7 by direct transitions. With only the radiative loss of a perfect absorber with that gap, a film's efficiency would be 5.7%. With so indirect a gap a real film also absorbs with a phonon's help, as silicon does, and could be far more efficient.", "The remaining notes are on the crystal's structure and ground state.", "In rougher runs, whose k-points may differ, another magnetic order has nearly the lowest one's energy, and a gap in r²SCAN that is about 0.3 eV narrower."]}, "run_times": {"this_property": ["HSE06 single point with band energies (10 atoms, 36 k-points, bands at 1 k-point, spin-polarised): 24 s on 16 vCPUs (AMD EPYC).", "PBEsol+U single point (10 atoms, 3×3×3 k-mesh, spin-polarised): 6 s on 4 vCPUs (AMD EPYC).", "HSE06 single point (10 atoms, 36 k-points, spin-polarised): 62 s on 16 vCPUs (AMD EPYC).", "r²SCAN single point with independent-particle optics, 2 runs (10 atoms, 200 k-points, spin-polarised): 83 s (1 k-point for the optics, 65 empty bands) and 23 min (87 empty bands) on 4 vCPUs (AMD EPYC).", "Together these used 2.0 vCPU-hours."]}}